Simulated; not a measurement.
{"formula": "NaAc2WO6", "space_group": "R-3", "property": "Bader charges", "method": {"name": "r²SCAN+U (U = 3 eV on W), with Bader's analysis of the density", "program": "our DFT code", "known_error": "In our tests on over 100 crystals, our DFT code's and VASP's mean charges of an element differed by 0.01 e in the median, and by about 0.3 e at most, in perchlorates, where our DFT code's match a calculation with all the electrons."}, "notes": ["A Bader charge is not an oxidation state: in a salt it's usually smaller, and in an alloy it also counts how the atoms share the space.", "Our own script averages the atoms' charges, and gives any maximum of the density on a bond between two like atoms of a non-metal or metalloid to those atoms.", "The values leave out spin–orbit coupling.", "The remaining notes are on the crystal's structure and ground state.", "The gap in r²SCAN+U may be too narrow, but a U on Mo or W can also open a gap in a crystal that is really a metal.", "The magnetic orders were compared without spin–orbit coupling, which is strong on W, and can change which is lowest.", "r²SCAN+U can choose the wrong magnetic order, or give one to a crystal that really has none.", "A U can give moments to a compound with one d electron that really has none, as it does the metal SrVO₃, and VO₂, whose ions really pair."], "caution": "The crystal's structure or ground state is in some doubt; see the notes after the results.", "values": {"mean_charges_e": {"Na": 0.86, "Ac": 2.28, "W": 2.82, "O": -1.37}, "mean_basin_volumes_Å3": {"Na": 7.0, "Ac": 21.3, "W": 9.3, "O": 13.6}}, "structure": {"cell": {"a": 5.966, "c": 13.671}, "sites": [["Na", "3a", 0, 0, 0], ["Ac", "6c", 0, 0, 0.2518], ["W", "3b", 0, 0, 0.5], ["O", "18f", 0.0285, 0.4295, 0.2458]], "relaxed_in": "r²SCAN+U (U = 3 eV on W)", "starting_structure": "a calculated one from the Alexandria database"}, "ground_state": {"method": "r²SCAN+U", "program": "our DFT code", "energy_above_hull_meV_per_atom": 0, "magnetic_order": "ferromagnetic"}, "notes_on_the_results": {"notes": ["The remaining notes are on the crystal's structure and ground state.", "The lowest calculated mixture of competing phases rests on the fitted energy of W, with which that metal's compounds are usually off by 0.1 eV for each of its atoms, and seldom by over 0.3. Alloys and other metal-rich compounds of W are left out in r²SCAN+U, and one of them might lower the mixture."]}, "run_times": {"this_property": ["Our DFT code, r²SCAN+U single point with Bader charges (10 atoms, 8×8×8 k-mesh, spin-polarised): 22 s on 16 vCPUs (Intel Xeon)."]}}